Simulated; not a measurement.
{"formula": "Fe2AlO4", "space_group": "P4_122", "property": "magnetocrystalline anisotropy and orbital moments", "method": {"name": "r²SCAN with spin–orbit coupling, by second variation with a local stand-in for r²SCAN's exchange–correlation kernel in the spins' response", "program": "dft", "known_error": "On insulators with first-row d³ or high-spin d⁵ ions in our tests, it missed the measured anisotropy by up to 0.35 meV per magnetic atom."}, "notes": ["The finest k-mesh has 1,960 points, with 160 empty bands and a smearing of 0.1 eV.", "The remaining notes are on the crystal's structure and ground state.", "In our tests on oxides, the gap in r²SCAN with a U missed measured ones by 0.5 eV on average, and was about as often too wide as too narrow.", "r²SCAN+U can choose the wrong magnetic order, or give one to a crystal that really has none."], "caution": "Some of these results are doubtful; see the notes after them.", "values": {"anisotropy_constant_MJ_per_m3": null}, "structure": {"cell": {"a": 5.938, "c": 8.173}, "sites": [["Fe", "4a", 0, 0.2588, 0], ["Fe", "4c", 0.2499, 0.2499, 0.375], ["Al", "4b", 0.5, 0.2579, 0], ["O", "8d", 0.037, 0.2617, 0.7528], ["O", "8d", 0.2631, 0.4764, 0.983]], "relaxed_in": "r²SCAN+U (U = 2.5 eV on Fe)", "starting_structure": "a calculated one from the Open Quantum Materials Database"}, "ground_state": {"method": "r²SCAN+U", "program": "dft", "energy_above_hull_meV_per_atom": 12, "magnetic_order": "ferrimagnetic"}, "notes_on_the_results": {"notes": ["None of the figures below is given as a value, since r²SCAN loses the gap that the crystal has in its ground state.", "Spin–orbit coupling is added to the collinear state by second variation. In r²SCAN the spin moments within atomic spheres are Fe1 3.71, Fe2 −3.47, O1 0.06 μB. This calculation leaves out the U, so its moments and gap differ from the ground state's.", "The spins come out lying in the plane at right angles to c. Along c they cost 0.375 meV per magnetic atom more, so K = −1.67 MJ/m³, to within about 0.02 from the k-points and their smearing.", "Orbital moments within atomic spheres, in second variation, with the spins along c and then along a, and positive where parallel to the atom's spin: Fe1 0.027 and 0.029; Fe2 0.018 and 0.049 μB.", "In the calculated order, spins are parallel out to 2.98 Å, and opposed in all of the Fe1–Fe2 pairs at 3.41 Å and in all at 3.43 Å. An element's sites are numbered as they come in the structure. The real crystal's pattern can be another."]}, "run_times": {"this_property": ["r²SCAN single point with force-theorem magnetic anisotropy, 3 runs (28 atoms, spin-polarised): from 70 s (64 k-points) to 8.1 min (245 k-points, 1,960-point k-mesh for the non-self-consistent bands) on 16 vCPUs (AMD EPYC), summing to 11 min.", "pymatgen, Ewald sums of magnetic dipoles: 2 s on 4 vCPUs (Intel Xeon).", "Together these used 3.0 vCPU-hours."]}}